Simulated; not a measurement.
{"formula": "C8H17N3O4S2", "space_group": "P2_1", "property": "orbital make-up of the electronic states", "method": {"name": "r²SCAN+rVV10, with Löwdin's projections of the states", "program": "our DFT code", "known_error": "In our tests on 61 crystals, our DFT code and VASP agreed within 0.05 eV on a centre and 1 point on a share nine times in ten, but another choice of orbitals often changes a share by 10 to 60% of itself, and typically moves a centre by 0.1 eV, or by 0.3 for an early metal's d and 0.7 for a metal's p."}, "notes": ["Our DFT code projects the states on free atoms' orbitals, made orthogonal by Löwdin's method, and our own script averages over energy, so counts and shares are approximate.", "A shell's centre is the mean energy of the middle 80% of its filled states, over all its element's atoms, and its marks are the means around their 10% and 90% points. Its count includes its share of the bonds, so a formally empty shell has one too.", "Energies are from the valence-band top, and states are counted down to −12 eV. A shell may have gaps between its marks, so its centre is a mean and needn't be a level. Weight in a distant band can pull a mark far out, and the centre too.", "The shares of the highest filled and the lowest empty state are means over any states that are degenerate with them. Those within 0.3 eV can differ, since a flatter band nearby can outweigh that state.", "The rest of the states lies in shells that aren't named, such as most elements' outer s, or in no orbital, as between the atoms.", "The remaining notes are on the crystal's structure and ground state.", "In a crystal of molecules, the gap in r²SCAN+rVV10 was typically 35 to 45% narrower than by G₀W₀ in our tests."], "caution": "Some of these results are doubtful; see the notes after them.", "structure": {"cell": {"a": 5.944, "b": 13.812, "c": 7.747, "beta": 106.34}, "sites": [["C", "2a", 0.0695, 0, 0.2561], ["C", "2a", 0.0895, 0.4592, 0.6398], ["C", "2a", 0.0996, 0.1989, 0.8953], ["C", "2a", 0.124, 0.3997, 0.1946], ["C", "2a", 0.1695, 0.4519, 0.059], ["C", "2a", 0.1962, 0.9015, 0.0328], ["C", "2a", 0.237, 0.8185, 0.7617], ["C", "2a", 0.4034, 0.6328, 0.4824], ["H", "2a", -0.0241, 0.1501, 0.9311], ["H", "2a", 0.0414, 0.0776, 0.2324], ["H", "2a", 0.0197, 0.2322, 0.7652], ["H", "2a", 0.0449, 0.494, 0.5082], ["H", "2a", 0.0641, 0.3813, 0.6202], ["H", "2a", 0.1185, 0.7714, 0.6658], ["H", "2a", 0.1596, 0.2542, 0.9982], ["H", "2a", 0.2529, 0.9884, 0.3281], ["H", "2a", 0.2333, 0.3806, 0.3265], ["H", "2a", 0.2735, 0.4739, 0.7081], ["H", "2a", 0.2146, 0.6375, 0.4232], ["H", "2a", 0.3115, 0.8718, 0.6899], ["H", "2a", 0.3255, 0.4886, 0.0492], ["H", "2a", 0.37, 0.8865, 0.1171], ["H", "2a", 0.3738, 0.776, 0.8529], ["H", "2a", 0.4481, 0.6405, 0.6283], ["H", "2a", 0.4706, 0.5647, 0.4458], ["O", "2a", 0.2098, 0.2228, 0.5049], ["O", "2a", 0.2717, 0.0519, 0.7611], ["O", "2a", 0.424, 0.8173, 0.4168], ["O", "2a", 0.477, 0.1072, 0.0663], ["N", "2a", 0.0335, 0.9523, 0.0811], ["N", "2a", 0.1045, 0.8686, 0.8665], ["N", "2a", 0.4913, 0.7088, 0.1861], ["S", "2a", 0.3497, 0.1331, 0.8826], ["S", "2a", 0.4575, 0.2275, 0.6024]], "relaxed_in": "r²SCAN+rVV10", "starting_structure": "a measured one from the Crystallography Open Database"}, "values": {"filled_shells": {"C 2p": {"electrons_per_atom": 3.1, "centre_eV": -4.47, "lower_mark_eV": -8.0, "upper_mark_eV": -1.1}, "H 1s": {"electrons_per_atom": 0.7, "centre_eV": -4.94, "lower_mark_eV": -9.2, "upper_mark_eV": -2.4}, "O 2p": {"electrons_per_atom": 4.9, "centre_eV": -2.38, "lower_mark_eV": -6.0, "upper_mark_eV": -0.5}, "N 2p": {"electrons_per_atom": 3.4, "centre_eV": -4.22, "lower_mark_eV": -10.1, "upper_mark_eV": -0.2}, "S 3p": {"electrons_per_atom": 1.5, "centre_eV": -6.06, "lower_mark_eV": -9.3, "upper_mark_eV": -3.6}}, "shares_within_0.3_eV_of_the_valence_band_top_percent": {"N 2p": 40, "O 2p": 33, "C 2p": 20, "H 1s": 1, "S 3p": 1, "the rest": 5}, "shares_within_0.3_eV_of_the_conduction_band_bottom_percent": {"C 2p": 54, "N 2p": 34, "H 1s": 5, "the rest": 7}, "shares_of_the_highest_filled_state_percent": {"N 2p": 44, "O 2p": 38, "C 2p": 11, "H 1s": 1, "S 3p": 1, "the rest": 5}, "shares_of_the_lowest_empty_state_percent": {"C 2p": 56, "N 2p": 32, "H 1s": 5, "the rest": 8}}, "ground_state": {"method": "r²SCAN+rVV10", "program": "our DFT code", "energy_above_hull_meV_per_atom": 205, "magnetic_order": "none"}, "notes_on_the_results": {"notes": ["What a shell has below the lowest energy that is counted, as in the 2s bands of N, O and F, is left out, so its count can be short. That limit may run through a band here, so the marks and centres of N 2p may depend on it.", "The remaining notes are on the crystal's structure and ground state.", "Its volume ends 5% smaller than in the measured structure from which it began. The calculation leaves out thermal and zero-point expansion."]}, "run_times": {"this_property": ["Our DFT code, r²SCAN+rVV10 single point with density of states (68 atoms, 60 k-points, 320-point k-mesh for the density of states): 5.5 min on 16 vCPUs (Intel Xeon)."]}}